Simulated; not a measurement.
{"film": "amorphous In–Ga–Zn oxide (In:Ga:Zn = 10:1:1)", "defect": "an oxygen vacancy", "method": "Plane-wave PAW DFT in VASP 6.6.1, with the potentials In_d, Ga_d_GW, Zn, O and H, at 450 eV, in a periodic amorphous cell of about 72 metal atoms, made self-consistent at the one k-point (¼, ¼, ¼). Each run begins with a rough one in PBEsol, which in a charged cell gives a BRMIX warning, as it starts from neutral atoms. Every run is a single point at a structure that r²SCAN relaxed in our DFT code, in a cell that a learned potential had quenched. A defect's structure is a minimum from a search about one site. It needn't be the lowest there, nor its charge the stable one. The cell has one defect for about 100 O, and a uniform background cancels any charge. Its O are matched to the perfect film's by the least movement, which also names any vacant site, and a distance from the defect is from the nearest of that site and its H. r²SCAN and LAK are meta-GGAs, and HSE06 is a screened hybrid. A shift is a core electron's binding energy, as XPS sees it, less its element's mean in the perfect cell. An initial-state shift has no hole, and is that of the depth of r²SCAN's 1s level, for the metals too. A shift with the hole comes from the cost in total energy of taking an electron from one atom's O 1s, In 3d, Ga 2p or Zn 2p shell and out of the cell, while the valence electrons relax, without spin, and the atoms and the other core electrons are held. That cost less the 1s level's depth is set against its mean over eight O, or two atoms of that metal, drawn at random from the perfect cell, and the difference is added to the initial-state shift. A defect's cell is aligned with the perfect one on the levels of the half of the atoms that lie furthest from the defect. The atoms described are any hydroxyl's O, the nearest metal to any H on metal and, where electrons are trapped, the nearby metal or pair of metals whose spheres gain most s electrons in r²SCAN. Beside an H, those must also match the metals that hold the electrons in our DFT code. If that leaves no O or no metal, the most changed one is added, which is that within 4 Å whose 1s level the defect moves most, up or down. In, Ga and Zn count as bonded to O within 2.65, 2.35 and 2.5 Å, and to H within 2.45, 2.2 and 2.25, and H to O within 1.3.", "film's_making": "The film is modelled by 7 cubic, periodic and stoichiometric cells of 177 atoms, with no surface and no hydrogen of their own. A learned potential cooled each from a melt, at 30 K/ps from 1,900 to 700 K, at no pressure. Most compositions were cooled more slowly, but those like this one then tend to crystallise. 1 more of this film's cells was dropped for beginning to crystallise. r²SCAN relaxed the cells to zero pressure, though a cube keeps a shear stress of about 1 GPa, and aged them: it put a vacancy (neutral, and +2) or a proton at each O, or a hydride beside each metal atom, relaxed, undid that and relaxed again, and kept any form that was over 0.04 eV lower with no O–O or metal–metal bond. A wider search can still find lower ones. A sputtered or ALD film isn't made so, and its structure may differ.", "known_errors": "An initial-state shift can have the wrong sign beside a defect: in our first 450 or so defects, r²SCAN's hole added 0.4 to 1.0 eV at a hydroxyl, and took 0.3 to 1.0 eV from a metal with trapped electrons, 0.2 ± 0.1 from a hydride's metal and 0.1 ± 0.2 from an O beside a vacancy. Beside a charged defect that was alone, with no free carriers, the shifts would be roughly 0.2 eV higher for each positive charge and lower for each negative one, which can be 100% of them, and that isn't added. The few drawn atoms leave the zero of the shifts with a hole unsure by about 0.04 eV, or 8% of a shift of 0.5 eV. In five defects' cells, a cutoff of 600 eV or four k-points moved r²SCAN's shifts by at most 0.01 eV, or 2% of their mean size. Between gases, such shifts were within about 5% of those of PySCF with all electrons, though each metal had only two or three gases. No larger cell was tried, and no second code has repeated a film.", "lab_check": "Against hydroxyls' measured O 1s shifts in eight crystalline hydroxides and oxyhydroxides, r²SCAN's were 14% (0.16 eV) off on average, mostly too small, which passes our bar of 25%. LAK's and HSE06's were 12% off. In amorphous InGaZnO₄, ZnGa₂O₄ and ZnAl₂O₄, seven separations of O 1s from a metal's line, less the same in that metal's own oxide, were 92% (0.23 eV) off in r²SCAN, which misses that bar, though the sources themselves scatter by 0.1 to 0.3 eV. The shifts of metal–metal bonds in GaSe and InSe had the right sign and were 33% too small, but are too few for a test. No shift at a vacancy or a hydride was checked.", "series": "XPS shifts: oxygen vacancies in amorphous In–Ga–Zn oxide (In:Ga:Zn = 10:1:1)", "cell": {"name": "cell 2, site 75", "atoms_with_no_defect": "In60 Ga6 Zn6 O105", "side_Å": 13.31, "film's_density_g/cm³": 6.57}, "charge": "+2", "metals_about_the_vacant_site_in_the_perfect_film": "In2Ga", "atoms_within_4_Å_of_the_defect_or_described_below,_by_their_numbers_in_this_cell,_xyz_in_Å": "the vacant site: 0.00 0.00 0.00; In 56: -1.39 -1.50 -0.13; O 110: -2.00 0.37 0.45; In 52: 1.52 0.41 -1.56; Ga 63: -1.25 1.85 -0.39; O 129: 0.49 2.04 -0.86; O 88: 2.14 -1.27 -0.56; O 103: -0.34 -1.97 1.88; O 150: 0.00 -0.12 -3.00; O 147: -0.18 -3.12 -0.71; O 121: 3.13 1.08 -0.11; O 171: 0.74 2.27 2.31; O 104: -2.68 -0.99 -1.89; In 51: 1.56 -1.77 2.71; O 90: -1.82 3.08 0.86; O 101: -2.60 2.03 -1.62; Zn 68: -1.40 -1.08 3.32; In 48: 2.69 1.76 2.08; O 97: 3.05 -0.36 2.32; In 41: 2.01 -3.30 -0.61; O 153: -2.62 -2.81 0.85; Zn 67: -0.40 1.42 3.67; O 144: 0.47 -0.27 3.93", "about_this_form": ["The film doesn't go back once this defect is undone, so its changes include a lasting rearrangement."], "atoms": [{"line": "O 1s of atom 110", "is": "the most changed O within 4 Å", "neighbours_(and_how_many_O_each_metal_has)": "Ga at 1.86 Å (4 O), In at 2.05 Å (5 O), In at 2.28 Å (6 O), In at 2.57 Å (6 O)", "from_the_defect_Å": 2.08, "in_the_perfect_film": "In at 2.10 Å (6 O), Ga at 2.11 Å (5 O), In at 2.16 Å (6 O), In at 2.17 Å (6 O)", "moved_from_there_Å": 0.67, "initial-state_shift_in_r²SCAN_eV": 0.49, "of_which_the_change_from_the_perfect_film_eV": 0.76, "shift_with_the_hole_eV": {"r²SCAN": 0.59, "LAK": 0.6, "HSE06": 0.62}}, {"line": "In 3d of atom 56", "is": "the most changed metal within 4 Å", "neighbours": "O at 2.04, 2.05, 2.10, 2.24 and 2.32 Å; nearest metal In at 3.06 Å", "from_the_defect_Å": 2.05, "in_the_perfect_film": "O at 2.05, 2.05, 2.16, 2.26, 2.28 and 2.28 Å; nearest metal Ga at 3.01 Å", "moved_from_there_Å": 0.06, "initial-state_shift_in_r²SCAN_eV": 0.28, "of_which_the_change_from_the_perfect_film_eV": 0.63, "shift_with_the_hole_eV": {"r²SCAN": 0.18, "LAK": 0.16, "HSE06": 0.21}}], "other_atoms_within_4_Å": {"columns": "the atom (and its neighbours), its distance from the defect in Å, its initial-state shift in r²SCAN, and the change in that from the perfect film, in eV", "rows": ["In 52 (5 O, was 6 O) 2.21 0.28 0.29", "Ga 63 (4 O, was 5 O) 2.26 0.07 0.20", "O 129 (In2Ga, was In3Ga) 2.27 0.74 0.58", "O 88 (In3, was In3Ga) 2.55 -0.08 0.03", "O 103 (In3Zn) 2.75 0.35 0.12", "O 150 (In3, was In4) 3.00 -0.18 -0.49", "O 147 (In3, was In4) 3.20 0.16 0.31", "O 121 (In3Ga) 3.32 0.18 -0.22", "O 171 (In2Zn) 3.32 0.05 0.34", "O 104 (In3Zn) 3.43 0.16 0.26", "In 51 (5 O) 3.59 -0.12 -0.07", "O 90 (In3Ga, was In2GaZn) 3.68 0.00 0.06", "O 101 (In3Ga) 3.68 0.22 0.07", "Zn 68 (4 O) 3.76 -0.23 0.00", "In 48 (5 O) 3.83 0.33 0.13", "O 97 (In4) 3.84 0.44 0.18", "In 41 (6 O) 3.91 0.21 0.20", "O 153 (In3, was In4) 3.93 -0.76 -0.24", "Zn 67 (4 O, was 5 O) 3.95 -0.37 0.12", "O 144 (In2Zn2) 3.97 -0.64 -0.10"]}, "initial-state_shifts_in_r²SCAN_of_the_cell's_104_O": {"mean_change_from_the_perfect_film_of_the_14_within_4_Å_eV": 0.12, "greatest_eV": {"here": 0.86, "at_the_same_sites_in_the_perfect_film": 1.03}, "number_over_+0.8_eV": {"here": 1, "at_the_same_sites_in_the_perfect_film": 2}}, "rough_addition_to_the_shifts_beside_the_defect_if_it_were_alone,_with_no_background_or_free_carriers,_as_a_point_charge_in_the_film's_calculated_static_permittivity_eV": 0.34, "mean_seconds_for_one_hole_on_16_vCPUs,_with_the_last_two_starting_from_r²SCAN's_orbitals": {"the start in PBEsol": 242, "r²SCAN": 358, "LAK": 406, "HSE06": 2330}, "run_times": ["r²SCAN ground state, with core levels and field gradients, in VASP, 2 runs (176 to 177 atoms): 630 to 712 s each on 16 vCPUs (Intel Xeon).", "single points with a core hole in r²SCAN, then LAK, then HSE06, in VASP, 2 runs (176 atoms): 3,301 to 3,375 s each on 16 vCPUs (Intel Xeon).", "LAK ground state, with core levels and field gradients, in VASP (176 atoms): 904 s on 16 vCPUs (AMD EPYC).", "HSE06 ground state, with core levels and field gradients, in VASP (176 atoms): 3,083 s on 16 vCPUs (AMD EPYC)."]}